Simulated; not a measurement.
{"formula": "Mg8Pd2Pt", "space_group": "Immm", "property": "plasma frequency and Fermi velocity", "method": {"name": "r²SCAN", "program": "The DFT code and BoltzTraP2 26.3.1", "known_error": "In our tests on 28 metals, its plasma frequencies missed the measured ones by 13% in the median and were mostly too high, most of all in the magnets Fe and FeSn, at 1.7 and 2.6 times the measured."}, "notes": ["BoltzTraP2 interpolated the bands from 1272 irreducible k-points. The sums over the Fermi surface are at 300 K, without spin–orbit coupling. The plasma frequency is Drude's, unscreened. All electrons are taken to have one mean free path λ, which isn't calculated. Correlations that make electrons heavier are left out."], "values": {"plasma_frequency_eV": 5.3, "rms_fermi_velocity_1e5_m_per_s": 8.29, "resistivity_times_mean_free_path_1e-16_ohm_m2": 15.2, "lowest_plasma_frequency_eV": 3.77, "highest_plasma_frequency_eV": 6.11, "resistivity_times_mean_free_path_along_best_axis_1e-16_ohm_m2": 11.9, "resistivity_times_mean_free_path_along_worst_axis_1e-16_ohm_m2": 27.2}, "structure": {"cell": {"a": 4.401, "b": 7.249, "c": 12.588}, "sites": [["Mg", "4g", 0, 0.3053, 0], ["Mg", "4i", 0, 0, 0.1432], ["Mg", "8l", 0, 0.2208, 0.3442], ["Pd", "4j", 0.5, 0, 0.3081], ["Pt", "2b", 0, 0.5, 0.5]], "relaxed_in": "r²SCAN", "starting_structure": "a calculated one from the Alexandria database"}, "ground_state": {"method": "r²SCAN", "program": "dft", "energy_above_hull_meV_per_atom": 32, "magnetic_order": "none"}, "notes_on_the_results": {"notes": ["The plasma frequency is 6.11 eV along a, 5.70 along b and 3.77 along c, with a root mean square of 5.30. On their own k-mesh, these sums have 0.28 states per eV and atom at the Fermi level.", "The resistivity times λ is 11.9 × 10⁻¹⁶ Ω m² along a, 13.1 along b and 27.2 along c, with a harmonic mean of 15.2."]}, "run_times": {"this_property": ["r²SCAN single point with band energies, 7 runs (11 atoms, 240 k-points): from 9 s (bands at 77 k-points) to 32 s (bands at 1,272 k-points) on 16 vCPUs (AMD EPYC), summing to 2.1 min.", "BoltzTraP2, band interpolation and Boltzmann transport, 4 runs (11 atoms, 7 bands): from 9 s (77 irreducible k-points) to 16 s (1,272 irreducible k-points) on 4 vCPUs (AMD EPYC), summing to 48 s.", "Together these used 37 vCPU-minutes."]}}